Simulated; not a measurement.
{"formula": "K3Bi3USe8", "space_group": "R-3m", "property": "altermagnetism and spin splitting", "method": {"name": "r²SCAN+rVV10", "program": "dft", "known_error": "Its classing of a given order agreed with a second analysis for all 137 antiferromagnets in our tests, so it is as sure as the calculated order and structure."}, "notes": ["The values leave out spin–orbit coupling.", "The remaining notes are on the crystal's structure and ground state.", "A partly filled 5f shell has several states in r²SCAN, and a calculation can end in one that is up to 0.1 eV per atom above the lowest, with another gap and another ranking of the magnetic orders.", "The moments on uranium are the spins alone, without the orbital moment, which opposes the spin and is usually as large or larger. The real moments on uranium, and their order, may be quite different, or they may vanish.", "r²SCAN puts the filled 5f levels of uranium too high and the empty ones too low, so the real gap may be much wider than r²SCAN's.", "The ground state's band edges weren't searched for again with spin–orbit coupling, so its gap with that may be too wide. The ground state's two gaps alone don't show whether spin–orbit coupling has inverted the bands.", "With spin–orbit coupling a gap in r²SCAN+rVV10 is usually too narrow, unless the bands are inverted, so it needn't be nearer the real one than the gap without.", "r²SCAN+rVV10 can choose the wrong magnetic order, or give one to a crystal that really has none."], "caution": "The crystal's structure or ground state is in some doubt; see the notes after the results.", "values": {"is_altermagnet": false, "largest_spin_moment_within_a_sphere_μB": 2.01}, "structure": {"cell": {"a": 8.442, "c": 23.144}, "sites": [["K", "9d", 0.5, 0, 0.5], ["Bi", "9e", 0.5, 0, 0], ["U", "3a", 0, 0, 0], ["Se", "6c", 0, 0, 0.2615], ["Se", "18h", 0.1621, 0.8379, 0.0692]], "relaxed_in": "r²SCAN+rVV10", "starting_structure": "a calculated one from the Alexandria database"}, "ground_state": {"method": "r²SCAN+rVV10", "program": "dft", "energy_above_hull_meV_per_atom": 5, "magnetic_order": "antiferromagnetic"}, "notes_on_the_results": {"notes": ["In the calculated order, spins are opposed in 2/3 of the U–U pairs at 8.44 Å and in 2/3 at 9.13 Å. The real crystal's pattern can be another.", "It isn't an altermagnet, since a translation takes one spin's atoms to the other's, which makes the two spins' bands the same at every k-point. None of the orders that were searched is one.", "The remaining notes are on the crystal's structure and ground state.", "In its magnetic order, a distortion strains the crystal by up to 0.3%, which is averaged out in the structure that is given."]}}